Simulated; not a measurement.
{"formula": "AlO(OH)", "space_group": "Cmc2_1", "property": "piezoelectric response", "method": {"name": "r²SCAN+rVV10, from the Berry phases and stresses of strained cells, the Born charges and the vibrations at Γ, at 0 K, with the response to a field in r²SCAN", "program": "dft", "known_error": "In our tests of r²SCAN on three crystals like wurtzite, d₃₃ was 2 to 20% from the measured one, and a soft crystal's coefficients, or those whose electrons' and atoms' parts largely cancel, can be much further off."}, "notes": ["The H nuclei's zero-point motion is left out, and can change the response greatly where a hydrogen bond is short or a group of atoms turns easily.", "The coefficients are the independent ones of one domain, in Voigt's notation, with x along a and y in the plane of a and b. e is for a held strain, and d for a free crystal. Both change sign in the inverted crystal.", "The remaining notes are on the crystal's structure and ground state.", "A real form can lie above another if it is made at high pressure or temperature. DFT can also misrank two forms, as r²SCAN puts rutile above anatase, and hcp Co above bcc.", "The gap in r²SCAN+rVV10 is typically 20 to 30% too narrow, by our tests."], "caution": "Some of these results are doubtful; see the notes after them.", "structure": {"cell": {"a": 2.86, "b": 11.986, "c": 3.696}, "sites": [["Al", "4a", 0, 0.1811, 0], ["O", "4a", 0, 0.2089, 0.5005], ["O", "4a", 0, 0.4214, 0.496], ["H", "4a", 0, 0.479, 0.6886]], "relaxed_in": "r²SCAN+rVV10", "starting_structure": "a measured one from the Crystallography Open Database"}, "values": {"largest_longitudinal_e_C_per_m2": 1.23, "largest_longitudinal_d_pC_per_N": 5.8, "largest_shear_d_pC_per_N": 9.3, "size_of_hydrostatic_d_pC_per_N": 6.0, "largest_longitudinal_g_mV_m_per_N": 82.1, "largest_thickness_coupling_k2_percent": 9.5, "largest_shear_thickness_coupling_k2_percent": 13.4, "largest_clamped_film_e31f_C_per_m2": 0.82, "largest_harvesting_figure_GPa": 9.7, "e_C_per_m2": {"e15": -0.07, "e24": -1.07, "e31": -0.22, "e32": -0.76, "e33": -0.5}, "d_pC_per_N": {"d15": -0.5, "d24": -9.3, "d31": -0.2, "d32": -5.6, "d33": -0.2}, "elastic_constants_GPa": {"C11": 362, "C12": 20.9, "C13": 91.4, "C22": 133, "C23": 75.1, "C33": 332, "C44": 115, "C55": 140, "C66": 19.8}}, "ground_state": {"method": "r²SCAN+rVV10", "program": "dft", "energy_above_hull_meV_per_atom": 14, "magnetic_order": "none"}, "notes_on_the_results": {"notes": ["The longitudinal e is largest in size along (x, y, z) = (0.00, 0.77, 0.64), at −1.23 C/m². Of that, −0.12 comes from the electrons with the atoms held, and −1.11 from the atoms' shifts.", "A plate's most nearly longitudinal thickness vibration has a coupling k² of up to 9.5%, with the plate's normal along (x, y, z) = (0.00, 0.93, 0.38). Along it, the static permittivity with the cell held is 7.2, and the stiffness against stretching is 179 GPa. A shear thickness vibration's k² is up to 13.4%, with the normal along b. Its motion is along (x, y, z) = (0.00, 0.00, 1.00), with an e of 1.07 C/m² in size and a stiffness at zero field of 115 GPa. The static permittivity along that normal is 7.2.", "In a film that its substrate holds in the plane, the transverse coefficient e₃₁,f, which is the charge on its faces for a stretch in the plane, is up to 0.82 C/m² in size, with the film's normal along (x, y, z) = (0.00, 0.90, 0.44). With that normal, e₃₁,f is +0.82 C/m² for a stretch along (x, y, z) = (0.00, −0.44, 0.90), against +0.15 for one across that. Of the +0.82, +0.07 comes from the electrons with the atoms held, and +0.75 from the atoms' shifts, to which the vibration at 359 cm⁻¹ (61% O and 38% Al, by kinetic energy) gives +0.60. The harvesting figure e₃₁,f²/ε is up to 9.7 GPa, with the normal along (x, y, z) = (0.00, 0.89, 0.45), where the film's relative permittivity is 7.9.", "In size, the largest longitudinal d is 5.8 pC/N, along (x, y, z) = (0.00, 0.81, 0.58). The largest voltage coefficient g of a plate with electrodes on its faces, which is d over the free crystal's permittivity, both along its normal, is 82.1 mV m/N, along (x, y, z) = (0.00, 0.80, 0.60). The largest shear coefficient of any cut is 9.3 pC/N in size, with the field along b, and the shear in a plane that contains the field. The hydrostatic coefficient, which is the polarisation that an equal pressure on all sides gives, is 6.0 pC/N in size. For a field along the polar axis, in whichever sense gives the larger result, the least of the three principal strain coefficients is 0.2 pC/N. That is no further from zero than its error of 0.8 pC/N, so its sign isn't settled.", "Without the outer atoms of its molecular groups or complex anions, the crystal is within 0.2 Å of having an inversion centre. So the effect rests on the orientation that those have here.", "The remaining notes are on the crystal's structure and ground state.", "The crystal lies 14 meV per atom above another structure of this formula, a measured one (COD 9005758) in space group Pnma."]}, "run_times": {"this_property": ["r²SCAN+rVV10 finite-difference Γ-point phonons with their ground state (8 atoms, 162 k-points): 13 s on 16 vCPUs (AMD EPYC).", "r²SCAN DFPT permittivity and Born charges with their ground state (8 atoms, 162 k-points, further k-points of its own for the field's response): 9 s on 4 vCPUs (AMD EPYC).", "r²SCAN+rVV10 single point with Berry-phase polarisation, 7 runs (8 atoms, 567 k-points): 7 to 19 s each on 4 vCPUs, summing to 1.8 min.", "Together these used 11 vCPU-minutes."]}}